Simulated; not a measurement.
{"formula": "Ti5NbC6", "space_group": "C2/m", "property": "plasma frequency and Fermi velocity", "method": {"name": "r²SCAN", "program": "The DFT code and BoltzTraP2 26.3.1", "known_error": "In our tests on 28 metals, its plasma frequencies missed the measured ones by 13% in the median and were mostly too high, most of all in the magnets Fe and FeSn, at 1.7 and 2.6 times the measured."}, "notes": ["BoltzTraP2 interpolated the bands from 476 irreducible k-points. The sums over the Fermi surface are at 300 K, without spin–orbit coupling. The plasma frequency is Drude's, unscreened. All electrons are taken to have one mean free path λ, which isn't calculated. Correlations that make electrons heavier are left out."], "values": {"plasma_frequency_eV": 4.62, "rms_fermi_velocity_1e5_m_per_s": 6.7, "resistivity_times_mean_free_path_1e-16_ohm_m2": 15.6, "lowest_plasma_frequency_eV": 4.54, "highest_plasma_frequency_eV": 4.69, "resistivity_times_mean_free_path_along_best_axis_1e-16_ohm_m2": 15.1, "resistivity_times_mean_free_path_along_worst_axis_1e-16_ohm_m2": 16.2}, "structure": {"cell": {"a": 5.335, "b": 9.239, "c": 5.334, "beta": 109.47}, "sites": [["Ti", "2a", 0, 0, 0], ["Ti", "4g", 0, 0.3326, 0], ["Ti", "4h", 0, 0.1665, 0.5], ["Nb", "2d", 0, 0.5, 0.5], ["C", "4i", 0.2479, 0, 0.7513], ["C", "8j", 0.2481, 0.1679, 0.2481]], "relaxed_in": "r²SCAN", "starting_structure": "a calculated one from the Alexandria database"}, "ground_state": {"method": "r²SCAN", "program": "dft", "energy_above_hull_meV_per_atom": 0, "magnetic_order": "none"}, "notes_on_the_results": {"notes": ["The plasma frequency is 4.69 eV at 22° from a, 4.63 at 22° from the normal to the ab plane and 4.54 along b, with a root mean square of 4.62.", "The resistivity times λ is 15.1 × 10⁻¹⁶ Ω m² at 19° from a, 15.7 at 19° from the normal to the ab plane and 16.2 along b, with a harmonic mean of 15.6."]}, "run_times": {"this_property": ["r²SCAN single point with band energies, 3 runs (12 atoms, 360 k-points): from 10 s (bands at 165 k-points) to 12 s (bands at 320 k-points) on 16 vCPUs (AMD EPYC), summing to 33 s.", "BoltzTraP2, band interpolation and Boltzmann transport, 2 runs (12 atoms, 6 bands): 7 s (165 irreducible k-points) and 8 s (476 irreducible k-points) on 4 vCPUs (AMD EPYC).", "Together these used 9.8 vCPU-minutes."]}}